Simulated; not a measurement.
{"formula": "CsAuBr2", "space_group": "R-3m", "property": "orbital make-up of the electronic states", "method": {"name": "r²SCAN+rVV10, with Löwdin's projections of the states", "program": "our DFT code", "known_error": "In our tests on 61 crystals, our DFT code and VASP agreed within 0.05 eV on a centre and 1 point on a share nine times in ten, but another choice of orbitals often changes a share by 10 to 60% of itself, and typically moves a centre by 0.1 eV, or by 0.3 for an early metal's d and 0.7 for a metal's p."}, "notes": ["Our DFT code projects the states on free atoms' orbitals, made orthogonal by Löwdin's method, and our own script averages over energy, so counts and shares are approximate.", "A shell's centre is the mean energy of the middle 80% of its filled states, over all its element's atoms, and its marks are the means around their 10% and 90% points. Its count includes its share of the bonds, so a formally empty shell has one too.", "Energies are from the valence-band top, and states are counted down to −12 eV, or −17 for Cs 5p and Br 4p. A shell may have gaps between its marks, so its centre is a mean and needn't be a level. Weight in a distant band can pull a mark far out, and the centre too.", "The shares of the highest filled and the lowest empty state are means over any states that are degenerate with them. Those within 0.3 eV can differ, since a flatter band nearby can outweigh that state.", "The empty d shell of Cs isn't projected on, so the other atoms' shares take in part of that weight.", "These states are calculated without spin–orbit coupling, which would split Au 5d, Br 4p and Cs 5p.", "The remaining notes are on the crystal's structure and ground state.", "In our tests on compounds of Rh, Ir, Pd, Pt or Au with oxygen or a halogen, the gap in r²SCAN+rVV10 was typically 30 to 50% narrower than HSE06's, which may itself be too wide.", "With spin–orbit coupling a gap in r²SCAN+rVV10 is usually too narrow, so it needn't be nearer the real one than the gap without."], "caution": "Some of these results are doubtful; see the notes after them.", "values": {"filled_shells": {"Cs 5p": {"electrons_per_atom": 6.0, "centre_eV": -7.07, "lower_mark_eV": -7.1, "upper_mark_eV": -7.0}, "Au 5d": {"electrons_per_atom": 9.7, "centre_eV": -1.63, "lower_mark_eV": -3.4, "upper_mark_eV": -0.3}, "Br 4p": {"electrons_per_atom": 5.6, "centre_eV": -1.74, "lower_mark_eV": -3.8, "upper_mark_eV": -0.2}}, "shares_within_0.3_eV_of_the_valence_band_top_percent": {"Br 4p": 61, "Au 5d": 37, "the rest": 2}, "shares_within_0.3_eV_of_the_conduction_band_bottom_percent": {"Br 4p": 18, "Au 5d": 10, "the rest": 72}, "shares_of_the_highest_filled_state_percent": {"Br 4p": 65, "Au 5d": 34, "the rest": 1}, "shares_of_the_lowest_empty_state_percent": {"Br 4p": 16, "Au 5d": 11, "the rest": 74}}, "structure": {"cell": {"a": 5.903, "c": 21.562}, "sites": [["Cs", "3a", 0, 0, 0], ["Au", "3b", 0, 0, 0.5], ["Br", "6c", 0, 0, 0.3891]], "relaxed_in": "r²SCAN+rVV10", "starting_structure": "a calculated one from the Alexandria database"}, "ground_state": {"method": "r²SCAN+rVV10", "program": "our DFT code", "energy_above_hull_meV_per_atom": 195, "magnetic_order": "none"}, "notes_on_the_results": {"notes": ["The highest energy at which Cs 5p holds most of the states is −6.98 eV, and the next band begins 2.25 eV above that.", "The rest of the states lies in shells that aren't named, such as most elements' outer s, or in no orbital, as between the atoms. At the conduction-band bottom it is so large that the named shells are a poor description. Most metals' empty p shells aren't projected on, so their neighbours' counts and shares take in part of that weight."]}, "run_times": {"this_property": ["Our DFT code, r²SCAN+rVV10 single point with density of states (4 atoms, 5×5×5 k-mesh, 11×11×11 k-mesh for the density of states): 15 s on 16 vCPUs (Intel Xeon)."]}}